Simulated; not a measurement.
{"formula": "RbTlCuBr6", "space_group": "P1", "property": "orbital make-up of the electronic states", "method": {"name": "r²SCAN+U+rVV10 (U = 3 eV on Cu), with Löwdin's projections of the states", "program": "our DFT code", "known_error": "In our tests on eleven compounds of Cr to Ni, VASP's U, which acts on other orbitals than our DFT code's, gave the d states 1 to 9 points more of the valence edge, in one made the lowest empty state another band's, and moved the d states' centre up by up to 0.4 eV and the anion's p down by up to 0.6 in the five where those were compared, while another choice of orbitals often changes a share by 10 to 60% of itself."}, "notes": ["Our DFT code projects the states on free atoms' orbitals, made orthogonal by Löwdin's method, and our own script averages over energy, so counts and shares are approximate.", "A shell's centre is the mean energy of the middle 80% of its filled states, over all its element's atoms, and its marks are the means around their 10% and 90% points. Its count includes its share of the bonds, so a formally empty shell has one too.", "Energies are from the valence-band top, and states are counted down to −12 eV, or −17 for Rb 4p, Tl 6s, Tl 6p and Br 4p. A shell may have gaps between its marks, so its centre is a mean and needn't be a level. Weight in a distant band can pull a mark far out, and the centre too.", "The U lowers the filled states of the shell that it acts on and raises the empty ones, so these figures depend on its size.", "The shares of the highest filled and the lowest empty state are means over any states that are degenerate with them. Those within 0.3 eV can differ, since a flatter band nearby can outweigh that state.", "The rest of the states lies in shells that aren't named, such as most elements' outer s, or in no orbital, as between the atoms. Most metals' empty p shells aren't projected on, so their neighbours' counts and shares take in part of that weight.", "These states are calculated without spin–orbit coupling, which would split Br 4p, Rb 4p and Tl 6p.", "The remaining notes are on the crystal's structure and ground state.", "In our tests on five chlorides and bromides, the gap in r²SCAN with a U was up to 1.5 eV too narrow.", "r²SCAN+U+rVV10 can choose the wrong magnetic order, or give one to a crystal that really has none.", "Where Cu is beyond divalent, the gap and the moments can be false: r²SCAN with a U gave both to LaCuO₃, whose films are paramagnetic metals (Wang et al., arXiv:2504.07369, 2025)."], "caution": "The crystal's structure or ground state is in some doubt; see the notes after the results.", "structure": {"cell": {"a": 6.715, "b": 6.747, "c": 7.082, "alpha": 94.94, "beta": 98.42, "gamma": 109.32}, "sites": [["Rb", "1a", 0, 0, 0], ["Tl", "1a", 0.5999, 0.3683, 0.4954], ["Cu", "1a", 0.2175, 0.6868, 0.5618], ["Br", "1a", 0.2716, 0.4698, 0.289], ["Br", "1a", 0.3427, 0.0638, 0.6933], ["Br", "1a", 0.5174, 0.6449, 0.7736], ["Br", "1a", 0.5715, 0.073, 0.2174], ["Br", "1a", 0.8986, 0.7172, 0.3703], ["Br", "1a", 0.9593, 0.4278, 0.7592]], "relaxed_in": "r²SCAN+U+rVV10 (U = 3 eV on Cu)", "starting_structure": "a calculated one from the Alexandria database"}, "values": {"filled_shells": {"Rb 4p": {"electrons_per_atom": 6.0, "centre_eV": -9.41, "lower_mark_eV": -9.4, "upper_mark_eV": -9.4}, "Tl 6s": {"electrons_per_atom": 1.2, "centre_eV": -5.84, "lower_mark_eV": -10.6, "upper_mark_eV": -4.8}, "Tl 6p": {"electrons_per_atom": 1.4, "centre_eV": null, "lower_mark_eV": null, "upper_mark_eV": -1.7}, "Cu 3d": {"electrons_per_atom": 9.5, "centre_eV": -3.28, "lower_mark_eV": -4.3, "upper_mark_eV": -1.5}, "Br 4p": {"electrons_per_atom": 5.4, "centre_eV": -1.55, "lower_mark_eV": -3.7, "upper_mark_eV": -0.4}}, "shares_within_0.3_eV_of_the_valence_band_top_percent": {"Br 4p": 93, "Cu 3d": 6, "the rest": 1}, "shares_within_0.3_eV_of_the_conduction_band_bottom_percent": {"Br 4p": 54, "Cu 3d": 42, "Tl 6s": 1, "Tl 6p": 1, "the rest": 2}, "shares_of_the_highest_filled_state_percent": {"Br 4p": 90, "Cu 3d": 9, "the rest": 1}, "shares_of_the_lowest_empty_state_percent": {"Br 4p": 53, "Cu 3d": 43, "Tl 6p": 1, "Tl 6s": 1, "the rest": 3}}, "ground_state": {"method": "r²SCAN+U+rVV10", "program": "our DFT code", "energy_above_hull_meV_per_atom": 47, "magnetic_order": "antiferromagnetic"}, "notes_on_the_results": {"notes": ["Part of Tl 6p lies far down, among the s bands, which pull its lower mark down to −14.2 eV, and can pull its centre too, which comes out at −6.19 eV, so neither is given as a value.", "The highest energy at which Rb 4p holds most of the states is −9.34 eV, and the next band begins 3.40 eV above that.", "The remaining notes are on the crystal's structure and ground state.", "The electrons with a U may settle in several states, and this is the lowest that a search found in this cell."]}, "run_times": {"this_property": ["Our DFT code, r²SCAN+U+rVV10 single point with density of states (18 atoms, 75 k-points, 360-point k-mesh for the density of states, spin-polarised): 6.5 min on 16 vCPUs (Intel Xeon)."]}}